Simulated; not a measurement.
{"formula": "Fr2Pu3S6", "space_group": "C2/m", "property": "plasma frequency and Fermi velocity", "method": {"name": "r²SCAN+rVV10", "program": "The DFT code and BoltzTraP2 26.3.1", "known_error": "In our tests on 28 metals, its plasma frequencies missed the measured ones by 13% in the median and were mostly too high, most of all in the magnets Fe and FeSn, at 1.7 and 2.6 times the measured."}, "notes": ["BoltzTraP2 interpolated the bands from 462 irreducible k-points. The sums over the Fermi surface are at 300 K, without spin–orbit coupling. The plasma frequency is Drude's, unscreened. All electrons are taken to have one mean free path λ, which isn't calculated. Correlations that make electrons heavier are left out.", "In reality an actinide's 5f bands are much changed by spin–orbit coupling and by correlation, which are left out, so these figures are only a rough guide wherever those bands reach the Fermi level.", "These are the figures of the magnetic order that is given, and can change much with that order.", "The remaining notes are on the crystal's structure and ground state.", "Nearly all the compounds of Fr from which the hull is built are copies of like elements' compounds, so a missing competing phase is likelier than usual.", "A partly filled 5f shell has several states in r²SCAN, and a calculation can end in one that is up to 0.1 eV per atom above the lowest, with another gap and another ranking of the magnetic orders. In our tests, r²SCAN's volumes for metals with moments on plutonium ran from 6% too small to 10% too large.", "The ground state's moments on plutonium are the spins alone, without the orbital moments that spin–orbit coupling brings. The real moments on plutonium, and their order, may be quite different, and in many such metals they vanish.", "DFT can miss strong correlation in the 5f bands of plutonium, so the real states at the Fermi level may be quite different.", "r²SCAN+rVV10 can give a metal moments that are too large, or that the real one lacks, and can choose the wrong order."], "caution": "Some of these results are doubtful; see the notes after them.", "structure": {"cell": {"a": 7.13, "b": 12.205, "c": 8.591, "beta": 105.37}, "sites": [["Fr", "4g", 0, 0.1675, 0], ["Pu", "2c", 0, 0, 0.5], ["Pu", "4h", 0, 0.3347, 0.5], ["S", "4i", 0.2735, 0, 0.3236], ["S", "8j", 0.2244, 0.1697, 0.6724]], "relaxed_in": "r²SCAN+rVV10", "starting_structure": "a guess, made by putting other elements into another crystal's structure, with its cell estimated from like compounds, by learned potentials and a fit to DFT's volumes"}, "values": {"plasma_frequency_eV": 0.33, "rms_fermi_velocity_1e5_m_per_s": 0.6, "resistivity_times_mean_free_path_1e-16_ohm_m2": 331, "lowest_plasma_frequency_eV": 0.05, "highest_plasma_frequency_eV": 0.46, "resistivity_times_mean_free_path_along_best_axis_1e-16_ohm_m2": 194, "resistivity_times_mean_free_path_along_worst_axis_1e-16_ohm_m2": null, "spin_polarisation_of_current_percent": 100}, "ground_state": {"method": "r²SCAN+rVV10", "program": "dft", "energy_above_hull_meV_per_atom": 0, "magnetic_order": "ferromagnetic"}, "notes_on_the_results": {"notes": ["The plasma frequency is 0.46 eV along a, 0.34 along b and 0.05 normal to the ab plane, with a root mean square of 0.33.", "The resistivity times λ is 194 × 10⁻¹⁶ Ω m² along a, 263 along b and 9600 normal to the ab plane, with a harmonic mean of 331. A product of over 999 isn't given as a value, since it is only rough, and the k-mesh's noise can make it far too low.", "The mean plasma frequency is 0.33 eV for the majority spin and 0.00 eV for the minority spin, which add in squares. In these sums the two spins have 0.38 and 0.00 states per eV and atom. With one relaxation time, the current's spin polarisation is 100%, in favour of the majority spin.", "A plasma frequency under 0.2 eV may be mostly the k-mesh's noise.", "The remaining notes are on the crystal's structure and ground state.", "Spin–orbit coupling takes the ground state's density of states at the Fermi level from 0.49 to 0.82 per eV per atom. So large a change may come from a sharp peak, and is then unreliable."]}, "run_times": {"this_property": ["r²SCAN+rVV10 single point with band energies, 11 runs (11 atoms, 288 k-points, spin-polarised): from 2.1 min (bands at 72 k-points) to 15 min (bands at 462 k-points) on 16 vCPUs, summing to 84 min.", "BoltzTraP2, band interpolation and Boltzmann transport, 3 runs (11 atoms, 8 bands): from 3 s (72 irreducible k-points) to 4 s (462 irreducible k-points) on 4 vCPUs (Intel Xeon), summing to 10 s.", "Together these used 22 vCPU-hours."]}}